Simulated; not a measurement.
{"series": "The ions of B(NMe3)X3, in the gas", "what_changes": "the ligand X", "about": "These values are gathered from the members' own records, and the series may have further members that aren't given here. A pair of members is compared in the methods that have both. The methods disagree on it if two put it in opposite orders, each by more than any stated margin, and it's otherwise too close to tell if one is within that margin. Signs are counted likewise. A percentage is null where the mean size is within the margin. Agreement between methods doesn't show that they're right.", "quantities": [{"quantity": "the vertical ionisation energy, in eV", "methods_and_checks": ["Single points in PySCF, in a triple-zeta basis with diffuse functions (quadruple zeta for CCSD(T)), on ωB97X-D3(BJ) structures, with a shared spin–orbit shift and, unless the value is vertical, zero-point energy. A member may never have been made. The check that follows covers only the members that are marked as within it. On 58 measured vertical ionisation energies of main-group molecules (all closed-shell, and mostly halides, hydrides and organics), ωB97M-V is off by a mean of 0.14 eV (1.3%), which passes the limit of 3% that was set beforehand, as do its trends."], "members": [{"member": "BH3(NMe3) (X = H)", "ωB97M-V": 10.28, "PBE0-D3(BJ)": 10.05, "r²SCAN-D4": 9.94, "B2GP-PLYP-D3(BJ)": 10.23, "CCSD(T)": 10.38}, {"member": "BMe3(NMe3) (X = Me)", "ωB97M-V": 9.36, "PBE0-D3(BJ)": 9.11, "r²SCAN-D4": 8.95, "B2GP-PLYP-D3(BJ)": 9.34, "CCSD(T)": 9.49}, {"member": "BCl3(NMe3) (X = Cl)", "ωB97M-V": 10.14, "PBE0-D3(BJ)": 9.75, "r²SCAN-D4": 9.52, "B2GP-PLYP-D3(BJ)": 10.01, "CCSD(T)": 10.28}], "agreement": {"margin": 0.05, "all methods": {"on_each_member's_sign": {"agree": 3, "disagree": 0}, "on_each_pair's_order": {"agree": 3, "disagree": 0}}, "PBE0-D3(BJ) against ωB97M-V": {"on_each_member's_sign": {"agree": 3, "disagree": 0}, "on_each_pair's_order": {"agree": 3, "disagree": 0}, "mean_difference": -0.29, "mean_absolute_difference_as_percent_of_the_mean_size": 2.9, "mean_absolute_difference_in_changes_between_members_as_percent_of_their_mean_size": 17.4}, "r²SCAN-D4 against ωB97M-V": {"on_each_member's_sign": {"agree": 3, "disagree": 0}, "on_each_pair's_order": {"agree": 3, "disagree": 0}, "mean_difference": -0.457, "mean_absolute_difference_as_percent_of_the_mean_size": 4.6, "mean_absolute_difference_in_changes_between_members_as_percent_of_their_mean_size": 30.4}, "B2GP-PLYP-D3(BJ) against ωB97M-V": {"on_each_member's_sign": {"agree": 3, "disagree": 0}, "on_each_pair's_order": {"agree": 3, "disagree": 0}, "mean_difference": -0.0667, "mean_absolute_difference_as_percent_of_the_mean_size": 0.7, "mean_absolute_difference_in_changes_between_members_as_percent_of_their_mean_size": 12.0}, "CCSD(T) against ωB97M-V": {"on_each_member's_sign": {"agree": 3, "disagree": 0}, "on_each_pair's_order": {"agree": 3, "disagree": 0}, "mean_difference": 0.123, "mean_absolute_difference_as_percent_of_the_mean_size": 1.2, "mean_absolute_difference_in_changes_between_members_as_percent_of_their_mean_size": 4.3}}}, {"quantity": "the adiabatic ionisation energy, in eV", "methods_and_checks": ["Single points in PySCF, in a triple-zeta basis with diffuse functions (quadruple zeta for CCSD(T)), on ωB97X-D3(BJ) structures, with a shared spin–orbit shift and, unless the value is vertical, zero-point energy. A member may never have been made. Each ion has the lowest form that any start reached. Other isomers weren't searched for, and may lie lower. The check that follows covers only the members that are marked as within it. On 34 measured adiabatic ionisation energies of main-group molecules (mostly small hydrides, halides and alkyls, and none of Ga, In, Sn or Zn), ωB97M-V is off by a mean of 0.16 eV (1.6%), which passes the limit of 3% that was set beforehand, as do its trends."], "members": [{"member": "BH3(NMe3) (X = H)", "ωB97M-V": 8.75, "PBE0-D3(BJ)": 8.57, "r²SCAN-D4": 8.54, "B2GP-PLYP-D3(BJ)": 8.71, "CCSD(T)": 8.84}, {"member": "BMe3(NMe3) (X = Me)", "ωB97M-V": 8.13, "PBE0-D3(BJ)": 8.0, "r²SCAN-D4": 7.88, "B2GP-PLYP-D3(BJ)": 8.06, "CCSD(T)": 8.21}, {"member": "BCl3(NMe3) (X = Cl)", "note": "BCl3(NMe3)⁺ has 1 stretched or broken B–N bond (4.29 Å). Without the long bond, its pieces are BCl3 (Hirshfeld charge +0.09) and C3H9N (Hirshfeld charge +0.91). So this value isn't comparable with an intact ion's.", "ωB97M-V": 8.8, "PBE0-D3(BJ)": 8.6, "r²SCAN-D4": 8.45, "B2GP-PLYP-D3(BJ)": 8.79, "CCSD(T)": 8.99}], "agreement": {"margin": 0.05, "all methods": {"on_each_member's_sign": {"agree": 3, "disagree": 0}, "on_each_pair's_order": {"agree": 2, "disagree": 1}}, "PBE0-D3(BJ) against ωB97M-V": {"on_each_member's_sign": {"agree": 3, "disagree": 0}, "on_each_pair's_order": {"agree": 2, "disagree": 0, "too_close_to_tell": 1}, "mean_difference": -0.17, "mean_absolute_difference_as_percent_of_the_mean_size": 2.0, "mean_absolute_difference_in_changes_between_members_as_percent_of_their_mean_size": 10.4}, "r²SCAN-D4 against ωB97M-V": {"on_each_member's_sign": {"agree": 3, "disagree": 0}, "on_each_pair's_order": {"agree": 2, "disagree": 0, "too_close_to_tell": 1}, "mean_difference": -0.27, "mean_absolute_difference_as_percent_of_the_mean_size": 3.2, "mean_absolute_difference_in_changes_between_members_as_percent_of_their_mean_size": 20.9}, "B2GP-PLYP-D3(BJ) against ωB97M-V": {"on_each_member's_sign": {"agree": 3, "disagree": 0}, "on_each_pair's_order": {"agree": 2, "disagree": 0, "too_close_to_tell": 1}, "mean_difference": -0.04, "mean_absolute_difference_as_percent_of_the_mean_size": 0.5, "mean_absolute_difference_in_changes_between_members_as_percent_of_their_mean_size": 9.0}, "CCSD(T) against ωB97M-V": {"on_each_member's_sign": {"agree": 3, "disagree": 0}, "on_each_pair's_order": {"agree": 2, "disagree": 0, "too_close_to_tell": 1}, "mean_difference": 0.12, "mean_absolute_difference_as_percent_of_the_mean_size": 1.4, "mean_absolute_difference_in_changes_between_members_as_percent_of_their_mean_size": 16.4}}}, {"quantity": "the peak of the total cross section for ionisation by electrons, in Å²", "methods_and_checks": ["The binary-encounter-Bethe (BEB) model, on PySCF's Hartree–Fock orbitals with its threshold moved to DFT's ionisation energy, or on G₀W₀'s levels from ωB97X-D3(BJ). Both have core potentials beyond Ne. On 13 measured peak cross sections of main-group molecules (etchants, CO2 and halides of Si, Ga, Ge and Sn), BEB on Hartree–Fock's levels is off by a mean of 1.54 Å² (20.6%), and it misses the limits that were set beforehand (20% in values, 50% in their differences, and 85% of those with the right sign). On those 13, BEB on G₀W₀'s levels is off by 22.7%, and misses the limits too. On 7 more (alcohols, oxides of nitrogen and C2H2), which are too few to judge, the two are off by 12.5% and 20.6%, or 16.1% and 19.5% with a rough value for SiMe4."], "members": [{"member": "BH3(NMe3) (X = H)", "BEB on Hartree–Fock's levels": 13.5, "BEB on G₀W₀'s levels": 14.6}, {"member": "BMe3(NMe3) (X = Me)", "BEB on Hartree–Fock's levels": 21.8, "BEB on G₀W₀'s levels": 24.0}, {"member": "BCl3(NMe3) (X = Cl)", "BEB on Hartree–Fock's levels": 20.9, "BEB on G₀W₀'s levels": 23.5}], "agreement": {"BEB on G₀W₀'s levels against BEB on Hartree–Fock's levels": {"on_each_member's_sign": {"agree": 3, "disagree": 0}, "on_each_pair's_order": {"agree": 3, "disagree": 0}, "mean_difference": 1.97, "mean_absolute_difference_as_percent_of_the_mean_size": 10.5, "mean_absolute_difference_in_changes_between_members_as_percent_of_their_mean_size": 18.1}}}, {"quantity": "the mean static electronic polarisability, in Å³", "methods_and_checks": ["ωB97M-V without its VV10 term, in PySCF, with all electrons in x2c-TZVPPall and diffuse functions. The polarisability is the electronic part alone, from the dipole in small static fields. The check that follows covers only the members that are marked as within it. On 16 measured polarisabilities (of hydrides, halides, three metallocenes and OsO4), ωB97M-V is off by a mean of 0.31 Å³ (3.6%), which passes the limit of 6% that was set beforehand, as do its trends."], "members": [{"member": "BH3(NMe3) (X = H)", "ωB97M-V": 9.87}, {"member": "BMe3(NMe3) (X = Me)", "ωB97M-V": 15.1}, {"member": "BCl3(NMe3) (X = Cl)", "ωB97M-V": 15.0}]}]}